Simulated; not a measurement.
{"formula": "C7H13N3O5", "space_group": "P2_1", "property": "electric field gradients and quadrupole couplings", "method": {"name": "r²SCAN+rVV10", "program": "dft", "known_error": "In our tests on 74 crystals, 83 quadrupole couplings of various elements lay typically 10% from the measured ones, and within 25% four times in five, though small ones can be far off."}, "notes": ["The gradients are for atoms at rest. Vzz is the tensor's principal value of largest size. A coupling is the size of eQVzz/h, for the isotope's tabulated quadrupole moment Q (Stone, IAEA, INDC(NDS)-0833, 2021). A site's number counts its element's sites in the structure's order.", "Our tests had no ²H, and no ¹⁴N in a molecule. Where water or a CH₃, NH₃ or NH₄ group turns, a measured coupling is an average, and can be far smaller.", "The remaining notes are on the crystal's structure and ground state.", "In a crystal of molecules, the gap in r²SCAN+rVV10 was typically 35 to 45% narrower than by G₀W₀ in our tests."], "caution": "Some of these results are doubtful; see the notes after them.", "structure": {"cell": {"a": 5.723, "b": 7.717, "c": 10.664, "beta": 101.33}, "sites": [["C", "2a", 0.0029, 0, 0.0955], ["C", "2a", 0.0554, 0.788, 0.6395], ["C", "2a", 0.0939, 0.1205, 0.2062], ["C", "2a", 0.1413, 0.2229, 0.4682], ["C", "2a", 0.1681, 0.0296, 0.7699], ["C", "2a", 0.2903, 0.039, 0.3067], ["C", "2a", 0.3587, 0.1712, 0.4146], ["H", "2a", 0.073, 0.1099, 0.511], ["H", "2a", 0.0605, 0.886, 0.3725], ["H", "2a", 0.0918, 0.3905, 0.8732], ["H", "2a", 0.0936, 0.1498, 0.7971], ["H", "2a", 0.1527, 0.9513, 0.057], ["H", "2a", 0.1634, 0.2391, 0.1702], ["H", "2a", 0.2223, 0.8057, 0.6054], ["H", "2a", 0.2287, 0.9504, 0.8548], ["H", "2a", 0.2779, 0.4466, 0.5346], ["H", "2a", 0.3191, 0.0565, 0.7234], ["H", "2a", 0.3897, 0.6948, 0.4313], ["H", "2a", 0.4247, 0.2874, 0.3731], ["H", "2a", 0.4467, 0.0133, 0.2646], ["O", "2a", 0.0186, 0.4449, 0.3166], ["O", "2a", 0.1081, 0.6619, 0.738], ["O", "2a", 0.1978, 0.3477, 0.5671], ["O", "2a", 0.2193, 0.8766, 0.35], ["O", "2a", 0.4604, 0.6008, 0.4883], ["N", "2a", 0.152, 0.5886, 1.012], ["N", "2a", 0.3411, 0.6474, 0.995], ["N", "2a", 0.479, 0.2105, 0.0049]], "relaxed_in": "r²SCAN+rVV10", "starting_structure": "a measured one from the Crystallography Open Database"}, "values": {"sites": {"C1": {"Vzz_1e21_V_per_m2": 3.72, "asymmetry": 0.25}, "C2": {"Vzz_1e21_V_per_m2": -3.67, "asymmetry": 0.84}, "C3": {"Vzz_1e21_V_per_m2": 3.74, "asymmetry": 0.25}, "C4": {"Vzz_1e21_V_per_m2": 3.57, "asymmetry": 0.25}, "C5": {"Vzz_1e21_V_per_m2": 4.34, "asymmetry": 0.09}, "C6": {"Vzz_1e21_V_per_m2": 3.53, "asymmetry": 0.21}, "C7": {"Vzz_1e21_V_per_m2": 3.56, "asymmetry": 0.09}, "H1": {"Vzz_1e21_V_per_m2": 2.59, "asymmetry": 0.06, "isotope": "2H", "quadrupole_coupling_size_MHz": 0.179, "highest_NQR_line_MHz": 0.137}, "H2": {"Vzz_1e21_V_per_m2": 3.11, "asymmetry": 0.17, "isotope": "2H", "quadrupole_coupling_size_MHz": 0.215, "highest_NQR_line_MHz": 0.17}, "H3": {"Vzz_1e21_V_per_m2": 2.72, "asymmetry": 0.06, "isotope": "2H", "quadrupole_coupling_size_MHz": 0.188, "highest_NQR_line_MHz": 0.143}, "H4": {"Vzz_1e21_V_per_m2": 2.86, "asymmetry": 0.09, "isotope": "2H", "quadrupole_coupling_size_MHz": 0.198, "highest_NQR_line_MHz": 0.153}, "H5": {"Vzz_1e21_V_per_m2": 2.78, "asymmetry": 0.08, "isotope": "2H", "quadrupole_coupling_size_MHz": 0.192, "highest_NQR_line_MHz": 0.148}, "H6": {"Vzz_1e21_V_per_m2": 2.54, "asymmetry": 0.03, "isotope": "2H", "quadrupole_coupling_size_MHz": 0.176, "highest_NQR_line_MHz": 0.133}, "H7": {"Vzz_1e21_V_per_m2": 2.59, "asymmetry": 0.03, "isotope": "2H", "quadrupole_coupling_size_MHz": 0.179, "highest_NQR_line_MHz": 0.136}, "H8": {"Vzz_1e21_V_per_m2": 2.77, "asymmetry": 0.08, "isotope": "2H", "quadrupole_coupling_size_MHz": 0.191, "highest_NQR_line_MHz": 0.147}, "H9": {"Vzz_1e21_V_per_m2": 3.07, "asymmetry": 0.16, "isotope": "2H", "quadrupole_coupling_size_MHz": 0.212, "highest_NQR_line_MHz": 0.168}, "H10": {"Vzz_1e21_V_per_m2": 2.63, "asymmetry": 0.1, "isotope": "2H", "quadrupole_coupling_size_MHz": 0.182, "highest_NQR_line_MHz": 0.141}, "H11": {"Vzz_1e21_V_per_m2": 3.37, "asymmetry": 0.15, "isotope": "2H", "quadrupole_coupling_size_MHz": 0.233, "highest_NQR_line_MHz": 0.183}, "H12": {"Vzz_1e21_V_per_m2": 2.54, "asymmetry": 0.07, "isotope": "2H", "quadrupole_coupling_size_MHz": 0.176, "highest_NQR_line_MHz": 0.135}, "H13": {"Vzz_1e21_V_per_m2": 2.6, "asymmetry": 0.05, "isotope": "2H", "quadrupole_coupling_size_MHz": 0.18, "highest_NQR_line_MHz": 0.137}, "O1": {"Vzz_1e21_V_per_m2": 17.5, "asymmetry": 0.97, "isotope": "17O", "quadrupole_coupling_size_MHz": 10.8, "highest_NQR_line_MHz": 2.87}, "O2": {"Vzz_1e21_V_per_m2": 17.4, "asymmetry": 0.99, "isotope": "17O", "quadrupole_coupling_size_MHz": 10.7, "highest_NQR_line_MHz": 2.84}, "O3": {"Vzz_1e21_V_per_m2": 15.5, "asymmetry": 0.98, "isotope": "17O", "quadrupole_coupling_size_MHz": 9.58, "highest_NQR_line_MHz": 2.54}, "O4": {"Vzz_1e21_V_per_m2": -16.2, "asymmetry": 0.94, "isotope": "17O", "quadrupole_coupling_size_MHz": 10.0, "highest_NQR_line_MHz": 2.68}, "O5": {"Vzz_1e21_V_per_m2": -16.1, "asymmetry": 0.92, "isotope": "17O", "quadrupole_coupling_size_MHz": 9.94, "highest_NQR_line_MHz": 2.66}, "N1": {"Vzz_1e21_V_per_m2": 9.7, "asymmetry": 0.42, "Vzz_axis": "at 15° to its shortest bond (to N)", "isotope": "14N", "quadrupole_coupling_size_MHz": 4.79, "highest_NQR_line_MHz": 4.09}, "N2": {"Vzz_1e21_V_per_m2": 1.64, "asymmetry": 0.86, "Vzz_axis": "at 61° to its shortest bond (to N)", "isotope": "14N", "quadrupole_coupling_size_MHz": 0.809, "highest_NQR_line_MHz": 0.78}, "N3": {"Vzz_1e21_V_per_m2": 4.3, "asymmetry": 0.66, "Vzz_axis": "at 86° to its shortest bond (to N)", "isotope": "14N", "quadrupole_coupling_size_MHz": 2.12, "highest_NQR_line_MHz": 1.94}}}, "ground_state": {"method": "r²SCAN+rVV10", "program": "dft", "energy_above_hull_meV_per_atom": 317, "magnetic_order": "none"}, "notes_on_the_results": {"notes": ["By Löwdin's projections, N1's p orbital along the axis of Vzz holds 1.00 electrons, and the two across it 1.42 each on average; N2's p orbital along the axis of Vzz holds 1.15 electrons, and the two across it 1.18 each on average; N3's p orbital along the axis of Vzz holds 1.06 electrons, and the two across it 1.26 each on average. These counts move charge from anions to cations, so they compare only between sites with like neighbours, and to about 0.03 electron. In our tests such counts followed large changes of a gradient, but not always those of about 10%.", "Where the asymmetry is near 1, Vzz's sign and axis say little.", "The remaining notes are on the crystal's structure and ground state.", "Its volume ends 6% smaller than in the measured structure from which it began. The calculation leaves out thermal and zero-point expansion."]}, "run_times": {"this_property": ["r²SCAN+rVV10 single point with electric field gradients (56 atoms, 90 k-points): 28 s on 16 vCPUs (AMD EPYC).", "r²SCAN+rVV10 single point (56 atoms, 90 k-points): 30 s on 16 vCPUs (AMD EPYC).", "Together these used 15 vCPU-minutes."]}}